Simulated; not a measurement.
{"formula": "MgCdTe2", "space_group": "Amm2", "property": "band gap", "method": {"name": "HSE06, without phonons or spin–orbit coupling, but for the values that name the coupling", "program": "dft", "known_error": "In our tests on 150 semiconductors to which it gave 1 to 4 eV, HSE06 missed the measured gap by 0.3 eV on average, and was up to about 1 eV too narrow in ionic ones."}, "notes": ["The change that spin–orbit coupling makes to the gap is from HSE06 made self-consistent with it.", "In our tests on 16 gaps under 4 eV, HSE06 with the coupling was 0.2 eV narrower than measured on average, and it can be 1 eV narrower in an ionic crystal."], "caution": "The crystal's structure or ground state is in some doubt; see the notes after the results.", "values": {"band_gap_eV": 2.23, "gap_type": "direct", "valence_top_at": "Γ", "conduction_bottom_at": "Γ", "least_direct_gap_eV": 2.23, "band_gap_with_spin_orbit_eV": 1.98, "least_direct_gap_with_spin_orbit_eV": 1.98}, "structure": {"cell": {"a": 4.646, "b": 9.172, "c": 12.755}, "sites": [["Mg", "2a", 0, 0, 0], ["Mg", "2a", 0, 0, 0.2619], ["Cd", "4e", 0.5, 0.246, 0.5106], ["Te", "2b", 0.5, 0, 0.3804], ["Te", "2b", 0.5, 0, 0.8739], ["Te", "4d", 0, 0.2512, 0.1382]], "relaxed_in": "r²SCAN+rVV10", "starting_structure": "a calculated one from the Alexandria database"}, "ground_state": {"method": "r²SCAN+rVV10", "program": "dft", "energy_above_hull_meV_per_atom": 71, "band_gap_eV": 1.87, "band_gap_with_spin_orbit_eV": 1.65, "magnetic_order": "none"}, "notes_on_the_results": {"notes": ["The remaining notes are on the crystal's structure and ground state.", "Another structure of this formula, one from the Materials Project in space group R3m, lies 68 meV per atom below the crystal."]}, "run_times": {"this_property": ["HSE06 single point with band energies (8 atoms, 45 k-points, bands at 3 k-points): 26 s on 16 vCPUs (AMD EPYC).", "HSE06 single point (8 atoms, 16 k-points): 10 s on 16 vCPUs (AMD EPYC).", "HSE06+SOC single point (8 atoms, 16 k-points): 48 s on 16 vCPUs (AMD EPYC).", "Together these used 22 vCPU-minutes."]}}